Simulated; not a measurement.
{"formula": "Y2Te3", "space_group": "R-3m", "property": "point defect", "of": {"defect": "Fe on Y's site"}, "method": {"name": "r²SCAN+rVV10 supercell at one k-point, searched from several starting structures in PBEsol, corrected for its size, and set against HSE06's band edges", "program": "VASP 6.6.1, with our DFT code for the band edges and the permittivity, and pydefect 0.10.1 for the correction", "known_error": "Twenty-nine levels of Ti to Cu, nearly all in tetrahedral semiconductors, were 0.2 eV from measured ones on average, but both in gaps of over 3.5 eV were 0.8 too high; formation energies were 0.5 eV off for Schottky and Frenkel pairs, nearly all in halides, and a like calculation of neutral oxygen vacancies was 0.8 eV off."}, "notes": ["Charges from +1 to −3 were calculated, in a supercell of 50 atoms whose images lie 11.5 Å apart. There, at one mean-value k-point, away from Γ, VASP relaxed 27 defect structures with PBEsol, and then, with r²SCAN+rVV10, the best at each charge that the defect held. A relaxation stops, often at its first step in the second functional, once it is predicted to gain under 4 meV more in the first or 8 meV in the second, and that gain is counted. One that runs out of steps may have up to 50 meV left. The size correction (after Kumagai and Oba) uses a static permittivity of 7.7 to 17.2 by axis.", "Only the nearest neighbours are listed, so longer bonds may be left out.", "The remaining notes are on the crystal's structure and ground state.", "The gap in r²SCAN+rVV10 is typically 20 to 30% too narrow, by our tests.", "With spin–orbit coupling a gap in r²SCAN+rVV10 is usually too narrow, so it needn't be nearer the real one than the gap without."], "caution": "Some of these results are doubtful; see the notes after them.", "structure": {"cell": {"a": 4.365, "c": 31.413}, "sites": [["Y", "6c", 0, 0, 0.3969], ["Te", "3a", 0, 0, 0], ["Te", "6c", 0, 0, 0.2196]], "relaxed_in": "r²SCAN+rVV10", "starting_structure": "a calculated one from the Alexandria database"}, "values": {"stable_charges": null, "transition_levels": null, "formation_energy_with_fermi_level_at_valence_band_top_eV": null, "formation_energy_with_fermi_level_in_mid_gap_eV": null}, "ground_state": {"method": "r²SCAN+rVV10", "program": "our DFT code", "energy_above_hull_meV_per_atom": 74, "magnetic_order": "none"}, "notes_on_the_results": {"notes": ["The band edges are HSE06's, by our DFT code, 1.5 eV apart. Aligned by the mean electrostatic potential, HSE06's valence-band top lies 0.20 eV below r²SCAN+rVV10's, and its conduction-band bottom 0.10 eV above r²SCAN+rVV10's, whose gap is 1.22 eV with the supercell's settings. These values leave out spin–orbit coupling, which narrows the ground state's gap by 0.21 eV. Unless it is said below, a deep level stays put while those edges move, so its depth changes by that edge's shift.", "The defect's levels aren't settled, since at a charge of −3 a run didn't finish or didn't settle.", "The study goes on without counting those runs of the defect, so none of the numbers below is settled. That leaves no calculated state at a charge of −3, though one there may be stable. It may lie far lower, so any formation energy below may be far too high, and any charge beyond those that were calculated is a guess. As the Fermi level rises through the gap, the defect's charge goes from 0 to −1. (0/−1) lies 0.83 eV above the valence-band top and 0.68 eV below the conduction-band bottom.", "At a charge of −1, with four unpaired electrons and 93% of the atoms' spin on one Fe, it has 4 Te at 2.64 to 2.99 Å, where Y had 6 Te at 2.97 to 3.22 Å (of which 2 Te are now 3.76 Å away), and lies 0.6 Å off the site. At a charge of 0, with five unpaired electrons and 83% of the atoms' spin on one Fe, it has 4 Te at 2.58 to 3.31 Å, where Y had 6 Te at 2.97 to 3.22 Å (of which 2 Te are now 3.53 to 3.63 Å away), and lies 0.5 Å off the site.", "Formation energy, not settled: 1.15 eV with the Fermi level in mid-gap (1.15 eV at the valence-band top and 0.47 eV at the conduction-band bottom), under the conditions of growth that favour the defect most, with chemical potentials, counted from the elements at 0 K, of 0.00 eV for Fe and −3.55 eV for Y, in equilibrium with elemental Fe and solid YTe₂ from Alexandria.", "At a charge of −1 the defect can capture a hole from the valence-band top, which frees 0.83 eV. Its luminescence isn't settled, since its levels aren't, so these numbers are only for information. The atoms then move, by 4.8 amu^½ Å in mass-weighted distance, and give 0.23 eV to phonons, so the emission peaks at 0.60 eV. Of that relaxation, 0.08 eV is the correction for the cell's size, mostly for the ions' polarisation beyond it. The motion and its forces are only those within the cell. By the forces that set off that motion, the phonons' mean energy is 19 meV, and so the Huang–Rhys factor is 12. That makes the band 0.16 eV wide at half its height in the cold, and 0.26 eV at 300 K. The two states' parabolas cross 0.40 eV up, which is the classical barrier to capture without light. Any error in HSE06's gap passes into these energies.", "At a charge of −3 at least one starting structure didn't settle, or rearranged the whole cell, and is left out. Where Fe has a partly filled d or f shell, its levels are less sure, since r²SCAN misplaces such a shell.", "The remaining notes are on the crystal's structure and ground state.", "The crystal lies 74 meV per atom above another structure of this formula, one from the Materials Project in space group Fddd."]}, "run_times": {"this_property": ["Our DFT code, r²SCAN single point, 2 runs (5 atoms): 5 s (64 k-points) and 9 s (338 k-points) on 4 vCPUs (Intel Xeon).", "Our DFT code, r²SCAN single point with band energies, 4 runs (5 atoms): from 7 s (64 k-points, bands at 19 k-points) to 9 s (64 k-points, bands at 49 k-points) on 4 vCPUs (Intel Xeon), summing to 31 s.", "Our DFT code, HSE06 single point with band energies (5 atoms, 100 k-points, bands at 4 k-points): 80 s on 16 vCPUs (Intel Xeon).", "Our DFT code, r²SCAN DFPT Γ-point phonons, permittivity and Born charges with their ground state (5 atoms, 100 k-points, 500-point k-mesh for the density and further k-points of its own for the field's response): 71 s on 16 vCPUs (Intel Xeon).", "pydefect, finite-size charge corrections, 26 runs: 1 to 3 s each on 4 vCPUs, summing to 52 s.", "Its runs, timed or not, include those on the perfect crystal, and any on an element, but not those behind its hull of competing phases."]}}